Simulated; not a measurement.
{"formula": "TiNb2Ir9", "space_group": "P4/mmm", "property": "electric field gradients and quadrupole couplings", "method": {"name": "r²SCAN", "program": "dft", "known_error": "These runs use's own PAW data, which differ from the ground state's."}, "notes": ["The gradients are for atoms at rest. Vzz is the tensor's principal value of largest size. A coupling is the size of eQVzz/h, for the isotope's tabulated quadrupole moment Q (Stone, IAEA, INDC(NDS)-0833, 2021). A site's number counts its element's sites in the structure's order.", "Spin–orbit coupling is left out, which can move the gradients at and beside Ir. In our tests it moved some heavy elements' by next to nothing, and Bi's in Bi₂Se₃ by over half."], "caution": "Some of these results are doubtful; see the notes after them.", "structure": {"cell": {"a": 3.883, "c": 11.651}, "sites": [["Ti", "1a", 0, 0, 0], ["Nb", "2g", 0, 0, 0.3304], ["Ir", "1c", 0.5, 0.5, 0], ["Ir", "2e", 0, 0.5, 0.5], ["Ir", "2h", 0.5, 0.5, 0.3328], ["Ir", "4i", 0, 0.5, 0.1654]], "relaxed_in": "r²SCAN", "starting_structure": "a calculated one from the Alexandria database"}, "values": {"sites": {"Ti": {"Vzz_1e21_V_per_m2": 0.2, "asymmetry": 0.0, "isotope": "49Ti", "quadrupole_coupling_size_MHz": 1.22, "highest_NQR_line_MHz": 0.261}, "Nb": {"Vzz_1e21_V_per_m2": null}, "Ir1": {"Vzz_1e21_V_per_m2": -4.38, "asymmetry": 0.0, "Vzz_axis": "along c", "isotope": "191Ir", "quadrupole_coupling_size_MHz": 86.5, "highest_NQR_line_MHz": 43.2}, "Ir2": {"Vzz_1e21_V_per_m2": -2.17, "asymmetry": 0.17, "Vzz_axis": "at right angles to c", "isotope": "191Ir", "quadrupole_coupling_size_MHz": 42.8, "highest_NQR_line_MHz": 21.5}, "Ir3": {"Vzz_1e21_V_per_m2": -2.12, "asymmetry": 0.0, "Vzz_axis": "along c", "isotope": "191Ir", "quadrupole_coupling_size_MHz": 41.8, "highest_NQR_line_MHz": 20.9}, "Ir4": {"Vzz_1e21_V_per_m2": -3.76, "asymmetry": 0.15, "Vzz_axis": "at right angles to c", "isotope": "191Ir", "quadrupole_coupling_size_MHz": 74.2, "highest_NQR_line_MHz": 37.2}}}, "ground_state": {"method": "r²SCAN", "program": "dft", "energy_above_hull_meV_per_atom": 0, "magnetic_order": "none"}, "notes_on_the_results": {"notes": ["In 10²¹ V/m², Vzz comes out as −0.11 (asymmetry 0.00) at Nb. That isn't given as a value, since it changes much with the k-points.", "At Ir1, a coarser mesh of k-points changes the gradient by 6%.", "At Ir2, a coarser mesh of k-points changes the gradient by 10%.", "At Ir3, a coarser mesh of k-points changes the gradient by 10%.", "At Ir4, a coarser mesh of k-points changes the gradient by 7%.", "By Löwdin's projections in the DFT code, Ir1's d orbitals hold 7.91 electrons, and dxy + dx²−y² − (dxz + dyz)/2 − dz² is +0.06, with z along the axis of Vzz; Ir2's d orbitals hold 7.89 electrons, and dxy + dx²−y² − (dxz + dyz)/2 − dz² is +0.03, with z along the axis of Vzz; Ir4's d orbitals hold 7.90 electrons, and dxy + dx²−y² − (dxz + dyz)/2 − dz² is +0.04, with z along the axis of Vzz. These counts move charge from anions to cations, so they compare only between sites with like neighbours, and to about 0.03 electron. A positive imbalance makes Vzz more positive, but uneven p orbitals, which aren't counted, often outweigh it.", "The gradient at Ir1, Ir2, Ir3 and Ir4 is less sure than the known error says.", "At Ti, a coarser mesh of k-points may change the gradient by up to a quarter, or by 0.04 × 10²¹ V/m² where it is small."]}, "run_times": {"this_property": ["r²SCAN single point with electric field gradients (12 atoms, 1,024 k-points): 82 s on 4 vCPUs (Intel Xeon).", "r²SCAN single point with electric field gradients on a coarser k-mesh as a check (12 atoms, 486 k-points): 47 s on 4 vCPUs (Intel Xeon).", "r²SCAN single point (12 atoms, 486 k-points): 28 s on 4 vCPUs (AMD EPYC).", "Together these used 10 vCPU-minutes."]}}